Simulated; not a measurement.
{"formula": "AlTaO4", "space_group": "Pbcn", "property": "point defect", "of": {"defect": "Ni on Ta's site"}, "method": {"name": "HSE06 supercell at one k-point, with the atoms held where r²SCAN left them after a search in PBEsol, and corrected for its size", "program": "VASP 6.6.1, with our DFT code for the band gap and the permittivities, and pydefect 0.10.1 for the correction", "known_error": "Twelve levels of V to Ni in five semiconductors, none an oxide or halide, lay 0.2 eV too near the valence band on average and up to 0.75."}, "notes": ["Charges from +3 to −4 were calculated, in a supercell of 96 atoms whose images lie 9.5 Å apart. There, at one mean-value k-point, away from Γ, VASP relaxed 34 defect structures with PBEsol, and then, with r²SCAN, the best at each charge that the defect held. A relaxation stops, often at its first step in the second functional, once it is predicted to gain under 4 meV more in the first or 8 meV in the second, and that gain is counted. One that runs out of steps may have up to 50 meV left. The size correction (after Kumagai and Oba) uses a static permittivity of 17 to 46 by axis.", "Only the nearest neighbours are listed, so longer bonds may be left out.", "In such a compound of Ta, HSE06's gap may be too wide as well as too narrow, and the levels' depths err with it.", "The remaining notes are on the crystal's structure and ground state.", "In a wide-gap oxide of Ti, V, Nb, Ta, Mo or W, the gap in r²SCAN is typically 0 to 15% below the measured edge of absorption, by our tests."], "caution": "Some of these results are doubtful; see the notes after them.", "values": {"host_band_gap_eV": 4.96, "stable_charges": [1, -2, -3], "further_charges_may_be_stable": true, "transition_levels": [{"charges": "+1/-2", "above_valence_band_eV": 1.05, "below_conduction_band_eV": 3.91}, {"charges": "-2/-3", "above_valence_band_eV": 1.78, "below_conduction_band_eV": 3.18}]}, "structure": {"cell": {"a": 4.473, "b": 11.286, "c": 4.759}, "sites": [["Al", "4c", 0, 0.0651, 0.25], ["Ta", "4c", 0, 0.3319, 0.25], ["O", "8d", 0.2261, 0.1873, 0.081], ["O", "8d", 0.2329, 0.0573, 0.5771]], "relaxed_in": "r²SCAN", "starting_structure": "a measured one from the Crystallography Open Database"}, "ground_state": {"method": "r²SCAN", "program": "our DFT code", "energy_above_hull_meV_per_atom": 0, "magnetic_order": "none"}, "notes_on_the_results": {"notes": ["VASP then ran HSE06 on six of the defect's structures and on the perfect cell, with the atoms held. Those are the states that were stable in r²SCAN or might become so, and the hybrid hasn't tested any other charge. The valence-band top is the perfect cell's highest level, moved by r²SCAN's step from its k-point to the true top, and the gap of 5.0 eV is HSE06's by our DFT code. These values leave out spin–orbit coupling, which narrows the ground state's gap by 0.02 eV.", "A charge of +2 isn't counted, since in r²SCAN the last carrier at +2 lies on the host, and is repelled by the defect.", "As the Fermi level rises through the gap, the defect's charge seems to go from +2 to +1, then −2, then −3. (+2/+1) isn't settled, and came out 0.37 eV above the valence-band top and 4.58 eV below the conduction-band bottom. (+1/−2) lies 1.05 eV above the valence-band top and 3.91 eV below the conduction-band bottom. It takes more than one electron at once (negative U), and there the charge 0 lies 0.28 eV higher and −1 lies 0.03 eV higher. (−2/−3) lies 1.78 eV above the valence-band top and 3.18 eV below the conduction-band bottom.", "Counting from the valence-band top, the study from r²SCAN's energies, in the same gap, has (+2/+1) at 0.75 eV; (+1/−1) at 1.19 eV; (−1/−2) at 1.73 eV; (−2/−3) at 2.32 eV. Not all of that study's levels are settled.", "At a charge of −3, with two unpaired electrons and 89% of the atoms' spin on one Ni, it has 6 O at 2.00 to 2.17 Å, where Ta had 6 O at 1.91 to 2.08 Å. At a charge of −2, with three unpaired electrons and 70% of the atoms' spin on one Ni, it has 6 O at 1.91 to 2.14 Å, where Ta had 6 O at 1.91 to 2.08 Å. At a charge of +1, with two unpaired electrons and 77% of the atoms' spin on two O, it has 6 O at 1.88 to 1.95 Å, where Ta had 6 O at 1.91 to 2.08 Å. At a charge of +2, with three unpaired electrons and 83% of the atoms' spin on one Ni and four O, it has 6 O at 1.88 to 1.93 Å, where Ta had 6 O at 1.91 to 2.08 Å.", "At a charge of 0, HSE06 leaves a force of 2.1 eV/Å, net of any in the perfect cell, on an atom of a localised state that misses being stable by 0.28 eV, so that state might gain up to some tenths of an eV by relaxing.", "Where Ni has a partly filled d or f shell, its levels are less sure, since its structures and spins are r²SCAN's, and a hybrid too can misplace such a shell. Not every starting structure settled in the search for a distortion that traps a hole at a charge of −1, so a lower state at a charge of 0 may have been missed."]}, "run_times": {"this_property": ["Our DFT code, r²SCAN single point (24 atoms, 40 k-points): 12 s on 4 vCPUs (Intel Xeon Platinum 8259CL).", "Our DFT code, HSE06 single point with band energies (24 atoms, 30 k-points, bands at 3 k-points): 61 s on 16 vCPUs (AMD EPYC).", "Our DFT code, r²SCAN single point with band energies (24 atoms, 108 k-points, bands at 4 k-points): 14 s on 4 vCPUs (AMD EPYC).", "Our DFT code, r²SCAN DFPT Γ-point phonons, permittivity and Born charges with their ground state (24 atoms, 40 k-points, further k-points of its own for the field's response): 39 s on 16 vCPUs (AMD EPYC).", "pydefect, finite-size charge corrections, 54 runs: 2 to 4 s each on 4 vCPUs, summing to 2.4 min.", "Its runs, timed or not, include those on the perfect crystal, and the semilocal search for the defect's structures."]}}